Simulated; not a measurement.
{"reaction": "Zr(iBu)(NMe2)3 → ZrH(NMe2)3 + Me2C=CH2", "what": "β-Hydride elimination from iBu in tris(dimethylamido)(isobutyl)zirconium, in the gas", "ligands": {"iBu": "isobutyl", "NMe2": "dimethylamido"}, "about": "Each species is calculated as one uncharged molecule in vacuum, in its lowest form found, whatever its form in a real solid, liquid or vapour. Molecules are chosen to fill series, and some have never been made.", "series": ["β-Hydride elimination from iBu in M(iBu)(NMe2)3, in the gas", "β-Hydride elimination from X in Zr(NMe2)3X, in the gas", "β-Hydride elimination from iBu in Zr(iBu)Z3, in the gas"], "method": {"program": "The DFT code, in Gaussian basis sets, with all electrons and scalar relativity (X2C).", "structures": "Shapes, conformers and spins were searched with the learned potential OrbMol-v2. The lowest few of each spin were then relaxed in PBE0-D3(BJ), which also gave the harmonic vibrations. That used x2c-TZVPPall on C and H, and the energies' basis on other atoms.", "energies": "Single points on those structures, each with a search for lower electronic states, in x2c-TZVPPall (quadruple zeta from K on) with added diffuse functions, and with no counterpoise correction. Open shells are unrestricted, and so is a singlet where that lowers it. Each species has the spin that is lowest in ωB97M-V, which is the main method. ωB97M(2) is a double hybrid.", "CCSD(T)": "On restricted Hartree–Fock orbitals, in x2c-TZVPPall, plus MP2's change on going to x2c-QZVPPall with added diffuse functions. Hf to Hg instead have cc-pwCVTZ-PP and cc-pwCVQZ-PP, with core potentials. The valence is correlated, with any shells just under it, and the rest is frozen. It isn't extrapolated to a complete basis.", "thermal_terms": "An ideal gas at 1 bar, of rigid rotors with PBE0-D3(BJ)'s unscaled harmonic vibrations. The entropy of modes under about 100 cm⁻¹ is damped by Grimme's formula. Only one conformer counts, so entropies and free energies of floppy molecules are rough. All the methods share these terms, and the spin–orbit shift.", "charges_and_bond_orders": "Intrinsic charges and spin populations come from the DFT code's own form of intrinsic atomic orbitals, and bond orders are Wiberg–Mayer indices in similar orbitals.", "spin_orbit_coupling": "Its shift is that of self-consistent two-component PBE0, in a triple-zeta basis with spin–orbit core potentials on heavy atoms. A light degenerate radical has its first-order lowering instead, and a free F, Cl or Br atom has its hydride's shift plus that lowering (an atom's from the DFT code's built-in PBE atom)."}, "check_against_measurements": "This kind of step is unchecked, as the check had no such case. On 16 measured enthalpies of reductive elimination (of H2, CH4, SiH4 or a halogen, mostly from groups 13 and 14), ωB97M-V is off by a mean of 11 kJ/mol (3.7%), and passes the marks that were set beforehand.", "check_of_the_search": "Of 139 random reactions that were searched again, with 2.5 times the effort and other random starts, 0 of 263 species and 2 of 32 saddles came out over 4 kJ/mol lower. The largest fall in a barrier was 41 kJ/mol (13%). The reaction enthalpies moved by a mean of 0.1 kJ/mol (0.04%). That leaves out 1 whose repeat hadn't ended.", "products_less_reactants": {"enthalpy_at_298_K_kJ_per_mol": {"ωB97M-V": 98.1, "PBE0-D3(BJ)": 108.2, "r²SCAN-D4": 99.9, "ωB97M(2)": 100.2, "CCSD(T)": 100.0}, "agreement": "The 5 values agree on its sign. They span 10 kJ/mol, or 10% of ωB97M-V's.", "its_parts_kJ_per_mol": {"ωB97M-V electronic energy": 113.9, "spin–orbit shift": 0.0, "PBE0-D3(BJ) zero-point energy": -16.0, "heating to 298 K": 0.2}, "PBE0-D3(BJ)_entropy_at_298_K_J_per_mol_K": 170, "ωB97M-V_Gibbs_energy_at_1_bar_kJ_per_mol": {"298 K": 48, "500 K": 10, "700 K": -27}, "D3(BJ)_dispersion's_part_of_PBE0's_value_kJ_per_mol": 22.6}, "barrier": {"path": "One step, in the reactant's spin, in which a hydrogen moves from the ligand's β carbon to the centre, through a four-membered ring. No other mechanism was searched, and one may be faster.", "search": "It's the lowest found in 40 tries with the learned potential OrbMol-v2, refined in PBE0-D3(BJ). Only the potential's own saddle, which lies close by, was followed downhill to both sides.", "check_against_measurements": "This reaction counts as unchecked, as the check had too few cases like it. A check on 9 measured activation energies (of β-hydride elimination from alkyls of B, Al and Ga, and of the decay of SiH4, Si2H6 and GeH4) missed its marks, as only 5 gave a saddle in PBE0. With ωB97M-V added for such saddles, 9 of the same cases give one, and ωB97M-V is off by a mean of 10 kJ/mol (6.3%), and most on Si2H6, whose saddle lies under its products. Its changes between like molecules are 83% off, and too few are clear for a verdict.", "from_the_separate_reactants_to_the_saddle_without_tunnelling": {"enthalpy_at_298_K_kJ_per_mol": {"ωB97M-V": 119.9, "PBE0-D3(BJ)": 119.1, "r²SCAN-D4": 112.4, "ωB97M(2)": 121.6, "CCSD(T)": 121.4}, "agreement": "The 5 values agree on its sign. They span 9 kJ/mol, or 8% of ωB97M-V's.", "its_parts_kJ_per_mol": {"ωB97M-V electronic energy": 133.7, "spin–orbit shift": 0.0, "PBE0-D3(BJ) zero-point energy": -12.7, "heating to 298 K": -1.1}, "PBE0-D3(BJ)_entropy_at_298_K_J_per_mol_K": -9, "ωB97M-V_Gibbs_energy_at_1_bar_kJ_per_mol": {"298 K": 123, "500 K": 124, "700 K": 125}, "D3(BJ)_dispersion's_part_of_PBE0's_value_kJ_per_mol": -3.5}, "saddle_in_PBE0-D3(BJ)": {"imaginary_wavenumber_cm⁻¹": 331, "breaking": [{"bond": "C–H", "length_Å": 1.809, "order": 0.22}, {"bond": "Zr–C", "length_Å": 2.548, "order": 0.29}], "forming": [{"bond": "Zr–H", "length_Å": 1.909, "order": 0.55}], "moving_hydrogen's_intrinsic_charge_e": -0.25, "centre's_intrinsic_charge_e": 1.28, "atoms_Å": "Zr 0.000 0.000 0.000; C 0.871 3.370 0.599; C -0.019 2.728 -0.428; C -1.360 3.378 -0.615; C 0.543 2.017 -1.460; H 1.764 2.770 0.782; H 1.189 4.347 0.219; H 0.350 3.521 1.543; H -0.713 1.585 0.791; H -1.205 4.362 -1.071; H -1.999 2.800 -1.283; H -1.877 3.516 0.334; H -0.018 1.821 -2.366; H 1.615 1.858 -1.490; C -2.060 -0.392 -1.974; N -0.761 -0.917 -1.657; C -0.253 -1.835 -2.632; H -2.406 0.294 -1.184; H -2.073 0.174 -2.919; H -2.822 -1.182 -2.049; H 0.733 -2.202 -2.337; H -0.153 -1.372 -3.626; H -0.909 -2.710 -2.749; C 2.515 -0.629 1.786; N 1.958 -0.349 0.490; C 2.934 -0.462 -0.562; H 1.746 -0.568 2.558; H 3.314 0.082 2.050; H 2.952 -1.637 1.834; H 3.746 0.276 -0.460; H 2.477 -0.304 -1.546; H 3.402 -1.458 -0.583; C -1.975 -2.012 1.342; N -1.056 -0.917 1.526; C -1.134 -0.411 2.872; H -1.917 -2.402 0.325; H -3.018 -1.712 1.533; H -1.754 -2.841 2.031; H -0.872 -1.185 3.610; H -2.148 -0.057 3.121; H -0.453 0.430 3.018"}}, "rates": {"method": "Transition-state theory for this one path, with no tunnelling or recrossing. It's capped where the step or its reverse would outrun the collisions of hard spheres 5 Å across. It's the forward rate alone, in the high-pressure limit, so a small molecule at a reactor's pressure can be far slower, and a surface far faster. The rates aren't checked against measurements, and an error of 10 kJ/mol changes one 8-fold at 300 °C. The methods share their entropies, whose error can be tenfold too, and isn't in the spread.", "200 °C": {"log10_of_the_rate_per_s": {"ωB97M-V": -0.6, "PBE0-D3(BJ)": -0.6, "r²SCAN-D4": 0.2, "ωB97M(2)": -0.8, "CCSD(T)": -0.8}, "spread_across_methods_in_powers_of_ten": 1.0, "in_ωB97M-V": {"set_by": "the saddle", "ΔH_kJ_per_mol": 120, "log10_of_the_prefactor_of_exp(−ΔH/RT)_per_s": 12.6}}, "300 °C": {"log10_of_the_rate_per_s": {"ωB97M-V": 1.8, "PBE0-D3(BJ)": 1.8, "r²SCAN-D4": 2.4, "ωB97M(2)": 1.6, "CCSD(T)": 1.6}, "spread_across_methods_in_powers_of_ten": 0.8, "in_ωB97M-V": {"set_by": "the saddle", "ΔH_kJ_per_mol": 120, "log10_of_the_prefactor_of_exp(−ΔH/RT)_per_s": 12.7}}, "400 °C": {"log10_of_the_rate_per_s": {"ωB97M-V": 3.5, "PBE0-D3(BJ)": 3.5, "r²SCAN-D4": 4.1, "ωB97M(2)": 3.3, "CCSD(T)": 3.4}, "spread_across_methods_in_powers_of_ten": 0.7, "in_ωB97M-V": {"set_by": "the saddle", "ΔH_kJ_per_mol": 119, "log10_of_the_prefactor_of_exp(−ΔH/RT)_per_s": 12.7}}}, "species": [{"species": "Zr(iBu)(NMe2)3", "name": "tris(dimethylamido)(isobutyl)zirconium", "formula": "C10H27N3Zr", "spin": "singlet", "starts_relaxed": {"by the learned potential": 40, "by DFT, until clearly higher": 2}, "in_PBE0-D3(BJ)": {"bonds_to_the_centre": [{"ligand": "iBu", "count": 1, "distances_Å": {"Zr–C": 2.27}, "bond_order": 0.77, "relaxed_force_constant_N_per_m": 158, "ligand's_intrinsic_charge_e": -0.44}, {"ligand": "NMe2", "count": 3, "distances_Å": {"Zr–N": 2.037}, "bond_order": 0.99, "relaxed_force_constant_N_per_m": 287, "ligand's_intrinsic_charge_e": -0.31}], "angles_degrees": {"C–Zr–N": [104, 106, 107], "N–Zr–N": [113]}, "centre's_charge_e": {"intrinsic": 1.35, "Bader": 2.32}, "dipole_moment_D": 1.65, "highest_filled_level_eV": -5.89, "orbital_gap_eV": 5.57, "zero_point_energy_kJ_per_mol": 954.7, "entropy_at_298_K_J_per_mol_K": 646, "strongest_harmonic_infrared_bands_[cm⁻¹,km/mol]": [[979, 352], [1292, 163], [2967, 612], [3006, 312], [3043, 142]], "atoms_Å": "Zr 0.000 0.000 0.000; C -1.901 -2.336 3.569; C -1.777 -1.758 2.163; C -3.093 -1.113 1.750; C -0.614 -0.773 2.045; H -2.097 -1.537 4.290; H -2.717 -3.062 3.640; H -0.977 -2.834 3.871; H -1.590 -2.601 1.483; H -3.322 -0.269 2.407; H -3.053 -0.723 0.729; H -3.926 -1.818 1.814; H -0.820 0.100 2.687; H 0.294 -1.229 2.470; C 1.518 -2.230 -1.712; N 0.330 -1.646 -1.152; C -0.856 -2.417 -1.434; H 1.701 -3.242 -1.322; H 2.393 -1.619 -1.480; H 1.454 -2.312 -2.806; H -1.744 -1.955 -0.981; H -0.793 -3.438 -1.031; H -1.051 -2.497 -2.513; C 2.010 2.473 0.265; N 1.690 1.075 0.363; C 2.778 0.286 0.885; H 1.160 3.035 -0.128; H 2.861 2.649 -0.408; H 2.275 2.902 1.242; H 3.670 0.333 0.243; H 2.494 -0.772 0.963; H 3.075 0.607 1.893; C -1.829 2.272 0.183; N -1.532 1.154 -0.679; C -2.457 1.031 -1.771; H -1.120 2.323 1.020; H -2.833 2.196 0.624; H -1.768 3.233 -0.348; H -2.455 1.925 -2.410; H -2.198 0.177 -2.400; H -3.490 0.889 -1.417"}}, {"species": "ZrH(NMe2)3", "name": "tris(dimethylamido)hydridozirconium", "formula": "C6H19N3Zr", "spin": "singlet", "starts_relaxed": {"by the learned potential": 32, "by DFT, until clearly higher": 1}, "in_PBE0-D3(BJ)": {"bonds_to_the_centre": [{"ligand": "H", "count": 1, "distances_Å": {"Zr–H": 1.895}, "bond_order": 0.79, "relaxed_force_constant_N_per_m": 138, "ligand's_intrinsic_charge_e": -0.39}, {"ligand": "NMe2", "count": 3, "distances_Å": {"Zr–N": 2.027}, "bond_order": 1.02, "relaxed_force_constant_N_per_m": 295, "ligand's_intrinsic_charge_e": -0.29}], "angles_degrees": {"H–Zr–N": [106], "N–Zr–N": [112]}, "centre's_charge_e": {"intrinsic": 1.26, "Bader": 2.29}, "dipole_moment_D": 2.25, "highest_filled_level_eV": -6.14, "orbital_gap_eV": 5.85, "zero_point_energy_kJ_per_mol": 655.4, "entropy_at_298_K_J_per_mol_K": 526, "strongest_harmonic_infrared_bands_[cm⁻¹,km/mol]": [[569, 270], [977, 373], [1570, 390], [2975, 400], [3013, 220]], "atoms_Å": "Zr 0.000 0.000 0.000; H -0.863 1.528 0.715; C 2.307 0.730 -2.099; N 0.935 0.617 -1.690; C 0.005 1.064 -2.700; H 2.513 0.130 -2.997; H 2.577 1.770 -2.335; H 2.974 0.381 -1.309; H 0.076 0.467 -3.621; H -1.031 0.986 -2.342; H 0.164 2.116 -2.969; C 1.421 -1.821 2.222; N 1.306 -0.637 1.416; C 2.342 0.332 1.683; H 1.364 -1.590 3.295; H 2.378 -2.335 2.051; H 0.622 -2.526 1.987; H 2.207 1.232 1.068; H 3.345 -0.063 1.465; H 2.333 0.666 2.729; C -1.991 -1.968 -1.564; N -1.457 -1.359 -0.378; C -2.120 -1.797 0.829; H -3.058 -1.741 -1.695; H -1.894 -3.063 -1.536; H -1.461 -1.614 -2.451; H -1.702 -1.291 1.711; H -3.193 -1.565 0.816; H -2.011 -2.878 0.992"}}, {"species": "Me2C=CH2", "name": "isobutene", "formula": "C4H8", "smiles": "C=C(C)C", "spin": "singlet"}], "run_times": ["search over shapes, conformers and spins, with the learned potential OrbMol-v2, 3 runs (12 to 41 atoms): 18 to 714 s each on 4 vCPUs (AMD EPYC, Intel Xeon).", "PBE0-D3(BJ) relaxations and vibrations, in the DFT code, 2 runs (29 to 41 atoms): 137 to 915 s each on 16 vCPUs (AMD EPYC).", "single points in four functionals, with PBE0's charges and bond orders, in the DFT code, 3 runs (29 to 41 atoms): 167 to 504 s each on 16 vCPUs (AMD EPYC).", "PBE0-D3(BJ) relaxations and vibrations, in the DFT code (12 atoms): 16 s on 4 vCPUs (AMD EPYC).", "single points in four functionals, with PBE0's charges and bond orders, in the DFT code (12 atoms): 53 s on 4 vCPUs (AMD EPYC).", "PBE0 single points without and with spin–orbit coupling, in the DFT code, 2 runs (41 atoms): 32 to 46 s each on 16 vCPUs (AMD EPYC).", "CCSD(T) in a triple-zeta basis, and MP2 in a quadruple-zeta one, in the DFT code, 3 runs (29 to 41 atoms): 46 to 123 s each on one H200.", "PBE0 single points without and with spin–orbit coupling, in the DFT code (29 atoms): 17 s on 8 vCPUs (AMD EPYC).", "PBE0 single points without and with spin–orbit coupling, in the DFT code (12 atoms): 4 s on 4 vCPUs (AMD EPYC).", "CCSD(T) in a triple-zeta basis, and MP2 in a quadruple-zeta one, in the DFT code (12 atoms): 16 s on 8 vCPUs (AMD EPYC).", "search for the saddle point, with the learned potential OrbMol-v2 (41 atoms): 1,769 s on 4 vCPUs (AMD EPYC).", "PBE0-D3(BJ) saddle search and vibrations, in the DFT code (41 atoms): 400 s on 16 vCPUs (AMD EPYC)."]}